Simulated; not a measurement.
{"formula": "FeAu2", "space_group": "C2/m", "property": "magnetic ground state among collinear orders", "method": {"name": "r²SCAN", "program": "dft", "known_error": "On metals of V to Ni other than oxides and halides in our tests, it told rightly whether a magnet has a net moment or is an antiferromagnet in 82 of 96, made strong magnets' net moments 14% too large on average, and gave moments to 13 of 22 that have no magnetic order. Its competing phases and elements may have used any of our builds. Put on one zero, their energies agreed within 0.13 meV per atom in nine of ten, but about one magnetic run in fifty ended in another state."}, "notes": ["The moments are spins alone, and a site's is that within a sphere whose radius is about 0.4 of its atom's shortest bond.", "A label such as Au2 counts that element's sites, in the structure's order.", "The values with spin–orbit coupling rest on a further run, with no atom moved and the spins started along c. All the others leave it out.", "r²SCAN puts the magnetic metals Cr, Fe and Co too low in energy beside many of their compounds, so one that has been made can seem unstable, most of all where that element is among its competing phases.", "Plain r²SCAN's moments in the antiferromagnetic metals that we tested were about right where the measured ones are large, but 1 to 2 μB too high where those are about 2 μB or less. Plain r²SCAN also gives moments, small or large, to many metals that have no magnetic order."], "caution": "Some of these results are doubtful; see the notes after them.", "values": {"magnetic_order": "antiferromagnetic", "kind_of_order_is_decided_in_this_method": false, "net_moment_μB_per_formula_unit": 0.0, "site_moments_μB": {"Fe": [3.14, -3.14], "Au2": [0.05, -0.05]}, "with_spin_orbit": {"sizes_of_spin_moments_μB": {"Fe": 3.14}}, "without_it_on_the_same_k_points": {"sizes_of_spin_moments_μB": {"Fe": 3.14}}, "list_of_orders": [{"order": "the ground state's order (spins opposed in none of the Fe–Fe pairs at 2.47 Å, none at 3.27 Å and all at 6.11 Å)", "energy_meV_per_magnetic_atom": -3.3}, {"order": "parallel spins", "energy_meV_per_magnetic_atom": 0}, {"order": "spins opposed in none of the Fe–Fe pairs at 2.47 Å, all at 3.27 Å and none at 6.11 Å", "energy_meV_per_magnetic_atom": 9.5}, {"order": "spins opposed in none of the Fe–Fe pairs at 2.47 Å, all at 3.27 Å and all at 6.11 Å", "energy_meV_per_magnetic_atom": 32}, {"order": "spins opposed in all of the Fe–Fe pairs at 2.47 Å, all at 3.27 Å and none at 6.11 Å", "energy_meV_per_magnetic_atom": 291}]}, "structure": {"cell": {"a": 9.449, "b": 2.955, "c": 7.405, "beta": 112.45}, "sites": [["Fe", "4i", 0.1857, 0, 0.0789], ["Au", "4i", 0.1663, 0, 0.5951], ["Au", "4i", 0.4947, 0, 0.7807]], "relaxed_in": "r²SCAN", "starting_structure": "a calculated one from the Alexandria database"}, "ground_state": {"method": "r²SCAN", "program": "dft", "energy_above_hull_meV_per_atom": 50}, "notes_on_the_results": {"notes": ["By their coarse meshes of k-points, the list's energies can be several meV off.", "The magnetic order is undecided, since the lowest states are too close to rank with confidence. One of them has a net moment of 3.2 μB per formula unit, and the values are for another. Spins are parallel out to 5.91 Å, and opposed in all of the Fe–Fe pairs at 6.06 Å and in none at 6.48 Å. The spins form (001) layers 1.1 to 5.8 Å apart, two up and two down.", "This is the lowest state found from 14 collinear starts. The list's distances and energies, per Fe, are from rougher runs with fewer k-points, on the structure to which parallel spins first relaxed. With the two compared states relaxed and with the full k-points, this state lies 4.0 meV per Fe below parallel spins. The list leaves out further states, from +137 up."]}}